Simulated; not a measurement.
{"formula": "C15H11FO", "space_group": "Cc", "property": "effective masses", "method": {"name": "r²SCAN+rVV10 without spin–orbit coupling or phonons, as the bare bands' conductivity masses, averaged over each edge's carriers at 300 K", "program": "The DFT code and BoltzTraP2 26.3.1"}, "notes": ["A carrier's mass is the harmonic mean over directions.", "The distance to the next band is the least at one k-point, among the states within 0.1 eV of the edge.", "A density-of-states mass gives the effective density of states at 300 K, and can lie under the conductivity mass where a band isn't parabolic.", "Values are capped at 50 mₑ. A heavier mass is only rough, and the interpolation's noise can make it far too light.", "Coordinates of k are in the reciprocal axes of the conventional cell.", "The remaining notes are on the crystal's structure and ground state.", "In a crystal of molecules, the gap in r²SCAN+rVV10 was typically 35 to 45% narrower than by G₀W₀ in our tests."], "caution": "Some of these results are doubtful; see the notes after them.", "values": {"electron_mass_mₑ": 4.6, "electron_masses_by_direction_mₑ": {"along b": 2.1, "along c": 6.2, "normal to the bc plane": "over 50"}, "electron_density_of_states_mass_mₑ": 4.3, "effective_density_of_conduction_states_at_300_K_per_cm3": 2.2e+20, "conduction_bottom_at": "Γ", "distance_to_the_next_conduction_band_eV": 0.02, "hole_mass_mₑ": 12, "hole_masses_by_direction_mₑ": {"along c": 5.1, "along b": 23, "normal to the bc plane": "over 50"}, "hole_density_of_states_mass_mₑ": 11, "effective_density_of_valence_states_at_300_K_per_cm3": 9.2e+20, "valence_top_at": "near k = (0.33, 0.27, 0)", "distance_to_the_next_valence_band_eV": 0.0}, "structure": {"cell": {"a": 24.689, "b": 5.624, "c": 7.518, "beta": 94.04}, "sites": [["C", "4a", 0, 0.0077, 0], ["C", "4a", 0.0202, 0.44, 0.1722], ["C", "4a", 0.0519, 0.0735, 0.0633], ["C", "4a", 0.0632, 0.2871, 0.1494], ["C", "4a", 0.1729, 0.268, 0.8656], ["C", "4a", 0.194, 0.4532, 0.9723], ["C", "4a", 0.205, 0.0724, 0.8319], ["C", "4a", 0.247, 0.4415, 0.0462], ["C", "4a", 0.2581, 0.0603, 0.9063], ["C", "4a", 0.2796, 0.2447, 0.0143], ["C", "4a", 0.3356, 0.2406, 0.1026], ["C", "4a", 0.3723, 0.0439, 0.0643], ["C", "4a", 0.4241, 0.0525, 0.1326], ["C", "4a", 0.4574, 0.3387, 0.5249], ["C", "4a", 0.4669, 0.1185, 0.6096], ["H", "4a", 0.0275, 0.3917, 0.7403], ["H", "4a", 0.1044, 0.3295, 0.1977], ["H", "4a", 0.1314, 0.2757, 0.8084], ["H", "4a", 0.1692, 0.3933, 0.4981], ["H", "4a", 0.189, 0.0709, 0.2473], ["H", "4a", 0.2639, 0.4174, 0.6311], ["H", "4a", 0.282, 0.0959, 0.3811], ["H", "4a", 0.3577, 0.1029, 0.4809], ["H", "4a", 0.4166, 0.3902, 0.4772], ["H", "4a", 0.4358, 0.2088, 0.2108], ["H", "4a", 0.4935, 0.3386, 0.9333], ["O", "4a", 0.3501, 0.3998, 0.2082], ["F", "4a", 0.0931, 0.0794, 0.5414]], "relaxed_in": "r²SCAN+rVV10", "starting_structure": "a measured one from the Crystallography Open Database"}, "ground_state": {"method": "r²SCAN+rVV10", "program": "dft", "energy_above_hull_meV_per_atom": 218, "magnetic_order": "none"}, "notes_on_the_results": {"notes": ["Electrons, whose edge lies at Γ: 2.06 mₑ along b, 6.15 along c and 120 normal to the bc plane, with a harmonic mean of 4.56. Their density-of-states mass, with all bands and valleys, is 4.30 mₑ. At the edge's own wavevector, the next band lies 0.15 eV higher. Among the states within 0.1 eV of the edge, that vertical distance falls to about 0.02 eV.", "Holes, whose edge lies at a point near k = (0.33, 0.27, 0): 5.09 mₑ along c, 22.8 along b and 310 normal to the bc plane, with a harmonic mean of 12.3. Their density-of-states mass, with all bands and valleys, is 11.0 mₑ. At the edge's own wavevector, the next band lies 0.16 eV lower. Among the states within 0.1 eV of the edge, that vertical distance falls to zero.", "HSE06 puts the valence top at Γ, so the holes' masses may differ from these."], "on_the_method": {"known_error": "We have no test on crystals of molecules or on bands as narrow as its electrons' and holes', whose masses depend strongly on the functional, and whose real carriers often hop as small polarons."}}, "run_times": {"this_property": ["r²SCAN+rVV10 single point with band energies, 5 runs (56 atoms, 25 k-points): from 10 s (bands at 1 k-point) to 2.1 min (bands at 320 k-points) on 16 vCPUs, summing to 5.1 min.", "BoltzTraP2, band interpolation and Boltzmann transport (56 atoms, 6 bands, 208 irreducible k-points): 3 s on 4 vCPUs (Intel Xeon).", "Together these used 82 vCPU-minutes."]}}